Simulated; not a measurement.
{"formula": "Na5YbNbP4", "space_group": "Cc", "property": "Bader charges", "method": {"name": "r²SCAN, with Bader's analysis of the density", "program": "our DFT code", "known_error": "In our tests on over 100 crystals, our DFT code's and VASP's mean charges of an element differed by 0.01 e in the median, and by about 0.3 e at most, in perchlorates, where our DFT code's match a calculation with all the electrons."}, "notes": ["A Bader charge is not an oxidation state: in a salt it's usually smaller, and in an alloy it also counts how the atoms share the space.", "Our own script averages the atoms' charges, and gives any maximum of the density on a bond between two like atoms of a non-metal or metalloid to those atoms.", "The values leave out spin–orbit coupling.", "The remaining notes are on the crystal's structure and ground state.", "r²SCAN binds trivalent Yb too weakly, by about 0.6 eV for each Yb atom beyond its usual error, and divalent YbCl₂ by 0.4, in our tests against measurement.", "r²SCAN puts ytterbium's filled 4f states too high, so the real gap may be much wider than r²SCAN's.", "With spin–orbit coupling a gap in r²SCAN is usually too narrow, so it needn't be nearer the real one than the gap without."], "structure": {"cell": {"a": 9.174, "b": 15.996, "c": 7.124, "beta": 92.69}, "sites": [["Na", "4a", 0, 0.034, 0], ["Na", "4a", 0.0097, 0.3595, 0.333], ["Na", "4a", 0.2256, 0.4307, 0.7934], ["Na", "4a", 0.2895, 0.0697, 0.3531], ["Na", "4a", 0.3006, 0.2649, 0.4969], ["Yb", "4a", 0.2067, 0.2364, 0.0073], ["Nb", "4a", 0.0057, 0.1662, 0.6087], ["P", "4a", -0.0014, 0.3071, 0.7242], ["P", "4a", 0.0154, 0.1729, 0.2737], ["P", "4a", 0.2165, 0.0995, 0.7452], ["P", "4a", 0.2832, 0.3999, 0.189]], "relaxed_in": "r²SCAN", "starting_structure": "a guess, made by putting other elements into another crystal's structure, and relaxing or resizing it with learned potentials"}, "values": {"mean_charges_e": {"Na": 0.82, "Yb": 1.45, "Nb": 1.36, "P": -1.73}, "mean_basin_volumes_Å3": {"Na": 10.5, "Yb": 18.0, "Nb": 15.8, "P": 43.2}}, "ground_state": {"method": "r²SCAN", "program": "our DFT code", "energy_above_hull_meV_per_atom": 8, "magnetic_order": "none"}, "notes_on_the_results": {"notes": ["The remaining notes are on the crystal's structure and ground state.", "Spin–orbit coupling takes the ground state's density of states at the Fermi level from 0.00 to 0.84 per eV per atom."]}, "run_times": {"this_property": ["Our DFT code, r²SCAN single point with Bader charges (22 atoms, 80 k-points): 52 s on 16 vCPUs (Intel Xeon)."]}}